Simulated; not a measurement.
{"formula": "SrF", "space_group": "P4/nmm", "property": "electric field gradients and quadrupole couplings", "method": {"name": "r²SCAN+rVV10", "program": "dft", "known_error": "In our tests on 74 crystals, 83 quadrupole couplings of various elements lay typically 10% from the measured ones, and within 25% four times in five, though small ones can be far off."}, "notes": ["The gradients are for atoms at rest. Vzz is the tensor's principal value of largest size. A coupling is the size of eQVzz/h, for the isotope's tabulated quadrupole moment Q (Stone, IAEA, INDC(NDS)-0833, 2021)."], "caution": "Some of these results are doubtful; see the notes after them.", "structure": {"origin_choice": 2, "cell": {"a": 4.16, "c": 6.161}, "sites": [["Sr", "2c", 0.25, 0.25, 0.2208], ["F", "2a", 0.75, 0.25, 0]], "relaxed_in": "r²SCAN+rVV10", "starting_structure": "a calculated one from the Alexandria database"}, "values": {"sites": {"Sr": {"Vzz_1e21_V_per_m2": -3.05, "asymmetry": 0.0, "Vzz_axis": "along c", "isotope": "87Sr", "quadrupole_coupling_size_MHz": 22.5, "highest_NQR_line_MHz": 3.75}, "F": {"Vzz_1e21_V_per_m2": 0.33, "asymmetry": 0.0}}}, "ground_state": {"method": "r²SCAN+rVV10", "program": "dft", "energy_above_hull_meV_per_atom": 41, "magnetic_order": "none"}, "notes_on_the_results": {"notes": ["At F, a coarser mesh of k-points may change the gradient by up to a quarter, or by 0.04 × 10²¹ V/m² where it is small."]}, "run_times": {"this_property": ["r²SCAN+rVV10 single point with electric field gradients, 2 runs (4 atoms): 7 s (3,528 k-points) and 11 s (9,386 k-points) on 16 vCPUs (AMD EPYC)."]}}